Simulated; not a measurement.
{"series": "Films of TaPd2 (space group Immm) with diffuse faces", "what_changes": "the face and the current's direction", "about": "These values are gathered from the members' own records, and the series may have further members that aren't given here. A pair of members is compared in the methods that have both. The methods disagree on it if two put it in opposite orders, each by more than any stated margin, and it's otherwise too close to tell if one is within that margin. Signs are counted likewise. A percentage is null where the mean size is within the margin. Agreement between methods doesn't show that they're right.", "quantities": [{"quantity": "the resistivity at 10 nm and 295 K, in µΩ cm", "methods_and_checks": ["Plane-wave PAW DFT, on perfect crystals, each at its functional's own 0 K lattice. Each film or square line is a flawless single crystal at 295 K, with the bulk's bands, and with walls that are assumed to scatter every electron diffusely. Grain boundaries, liners, surface states and confinement are left out, so the narrowest widths only show that model's limit. It's solved in the relaxation-time approximation, in which each state takes the transport time of the nearest patch of the Fermi surface in the bulk's full Boltzmann solution for scattering by phonons. A mean is over 192 evenly spread orientations, as for long grains in series. This model passed its lab check on elemental metals' films. With diffuse faces the main method differed from 16 measured rises in resistivity of thin single-crystal films, of 6 elemental metals and nearly all from one laboratory, by 39% on average (12 too low), where our limit for passing is 50%, and gave about half of the one magnet's. It differed from 12 less certain values by a factor of 1.5 on average. An earlier study of this model missed a stricter limit on more films. Lines are unchecked. No compound has a firm check. The indices count a conventional cell whose a, b and c are 2.88, 3.83 and 8.45 Å."], "members": [{"member": "(001), with the current along [100]", "r²SCAN": 14.9, "PBEsol": 12.3, "RPBE": 15.5, "r²SCAN with spin–orbit coupling": 15.0}, {"member": "(001), with the current at right angles to [100]", "r²SCAN": 16.1, "PBEsol": 14.5, "RPBE": 16.9, "r²SCAN with spin–orbit coupling": 16.1}, {"member": "(100), with the current along [010]", "r²SCAN": 16.9, "PBEsol": 15.3, "RPBE": 17.9, "r²SCAN with spin–orbit coupling": 16.9}, {"member": "(100), with the current at right angles to [010]", "r²SCAN": 38.3, "PBEsol": 34.6, "RPBE": 39.0, "r²SCAN with spin–orbit coupling": 40.5}, {"member": "(010), with the current along [100]", "r²SCAN": 18.0, "PBEsol": 15.2, "RPBE": 18.5, "r²SCAN with spin–orbit coupling": 18.2}, {"member": "(010), with the current at right angles to [100]", "r²SCAN": 45.4, "PBEsol": 41.3, "RPBE": 45.6, "r²SCAN with spin–orbit coupling": 48.0}, {"member": "(110), with the current along [1-10]", "r²SCAN": 17.2, "PBEsol": 15.1, "RPBE": 17.9, "r²SCAN with spin–orbit coupling": 17.3}, {"member": "(110), with the current at right angles to [1-10]", "r²SCAN": 41.9, "PBEsol": 37.9, "RPBE": 42.4, "r²SCAN with spin–orbit coupling": 44.3}, {"member": "(101), with the current along [010]", "r²SCAN": 17.1, "PBEsol": 15.4, "RPBE": 18.1, "r²SCAN with spin–orbit coupling": 17.1}, {"member": "(101), with the current at right angles to [010]", "r²SCAN": 38.7, "PBEsol": 35.0, "RPBE": 39.4, "r²SCAN with spin–orbit coupling": 40.8}, {"member": "(011), with the current along [100]", "r²SCAN": 17.6, "PBEsol": 14.8, "RPBE": 18.1, "r²SCAN with spin–orbit coupling": 17.8}, {"member": "(011), with the current at right angles to [100]", "r²SCAN": 40.1, "PBEsol": 36.4, "RPBE": 40.5, "r²SCAN with spin–orbit coupling": 42.4}, {"member": "(111), with the current along [1-10]", "r²SCAN": 17.1, "PBEsol": 15.0, "RPBE": 17.8, "r²SCAN with spin–orbit coupling": 17.2}, {"member": "(111), with the current at right angles to [1-10]", "r²SCAN": 40.7, "PBEsol": 36.8, "RPBE": 41.3, "r²SCAN with spin–orbit coupling": 43.0}], "agreement": {"margin": 0.3, "all methods": {"on_each_member's_sign": {"agree": 14, "disagree": 0}, "on_each_pair's_order": {"agree": 75, "disagree": 2, "too_close_to_tell": 14}}, "PBEsol against r²SCAN": {"on_each_member's_sign": {"agree": 14, "disagree": 0}, "on_each_pair's_order": {"agree": 76, "disagree": 2, "too_close_to_tell": 13}, "mean_difference": -2.89, "mean_absolute_difference_as_percent_of_the_mean_size": 10.6, "mean_absolute_difference_in_changes_between_members_as_percent_of_their_mean_size": 8.2}, "RPBE against r²SCAN": {"on_each_member's_sign": {"agree": 14, "disagree": 0}, "on_each_pair's_order": {"agree": 81, "disagree": 0, "too_close_to_tell": 10}, "mean_difference": 0.636, "mean_absolute_difference_as_percent_of_the_mean_size": 2.3, "mean_absolute_difference_in_changes_between_members_as_percent_of_their_mean_size": 1.8}, "r²SCAN with spin–orbit coupling against r²SCAN": {"on_each_member's_sign": {"agree": 14, "disagree": 0}, "on_each_pair's_order": {"agree": 84, "disagree": 0, "too_close_to_tell": 7}, "mean_difference": 1.04, "mean_absolute_difference_as_percent_of_the_mean_size": 3.8, "mean_absolute_difference_in_changes_between_members_as_percent_of_their_mean_size": 9.2}}}]}